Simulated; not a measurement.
{"title": "Infrared bands before and after a step. Later ligand exchange, on amorphous InGaZnO₄ with 6.9 OH per nm²: first MoO₂Cl₂ binds at O–H and loses Cl as HCl; and in this step the grafted group loses Cl as HCl to another O–H", "sort": "later ligand exchange", "process": "Steps of this sort occur in a precursor's half-cycle of atomic layer deposition. These molecules and this surface are one of many combinations that were calculated for comparison, and need not be a working process.", "equation": "O–H* + O–MoO₂Cl* → (O)₂MoO₂* + HCl", "notation": "A star marks what is bound to the surface. The atoms before a grafted atom count the surface's hydrogens that its ligands have taken, and it may be bonded to more.", "surface": "amorphous InGaZnO₄ with 6.9 OH per nm², carrying the product of O–H* + MoO₂Cl₂ → O–MoO₂Cl* + HCl. Its Mo atom is bonded to one O and one OH of the face's own", "molecules": ["MoO₂Cl₂, dichlorodioxomolybdenum", "HCl, hydrogen chloride"], "series": [{"series": "on several surfaces: first MoO₂Cl₂ binds at X–H and loses Cl as HCl; and in this step the grafted group loses Cl as HCl to another X–H", "what_changes": "the surface", "here": "amorphous InGaZnO₄ with 6.9 OH per nm²"}, {"series": "on amorphous InGaZnO₄ with 6.9 OH per nm²: first a precursor of Mo binds at O–H and loses Cl as HCl; and in this step the grafted group loses Cl as HCl to another O–H", "what_changes": "the rest of the precursor", "here": "MoO₂Cl₂"}, {"series": "on amorphous InGaZnO₄ with 6.9 OH per nm²: MoO₂Cl₂ loses one Cl after another, the first as it arrives from the gas", "what_changes": "the number of ligands already lost", "here": 1}], "method": {"structures": "The slab was cut from a glass that the learned potential PET-MAD-S 1.6 quenched from the melt, and that r²SCAN+rVV10 relaxed to zero stress. Its lower part is held, and carries three split water molecules. That potential placed the water, and annealed the slab, and r²SCAN+rVV10 then chose among several forms. This is one patch of 1.2 nm² of one glass, whose sites differ from each other and from other patches'. A learned potential (or in a few steps a rule) proposed the step's product, and r²SCAN+rVV10 in our DFT code relaxed it and the surface before the step. Lower forms may exist. The periodic cell is 10.83 by 10.76 Å at 88°, with about 10 Å of vacuum along z. For this record each method relaxed all but the 49 held atoms again, in that same cell, by our quasi-Newton optimiser on VASP's forces, to 0.015 eV/Å unless a doubt says otherwise.", "dft": "Plane-wave PAW DFT in VASP 6.6.1, with a cutoff of 520 eV, the Γ point alone, Gaussian smearing of 0.01 eV, a dipole correction, and no spin unless a note says so. A value is r²SCAN+rVV10's unless it names another method.", "vibrations": "Each method's force constants are from central differences of its forces, at ±0.03 Å, or ±0.015 Å for an H on C, N, O, F or another H. Only the atoms whose positions are listed move: the added and the reacting groups, some other groups whose bond to H the step stretches, shortens or turns, and some of the atoms that hold them. The others are held in place, and atoms that a translation of the slab relates share their constants.", "bands": "A band gathers nearby modes with one assignment, and gives their summed intensity and their mean wavenumber, weighted by the intensities of r²SCAN+rVV10's modes. Another method's modes, and those with every moving H replaced by D, are matched by overlap, and left out where that is poor. Modes under 300 cm⁻¹ aren't given, nor the slab's own, nor most that are dark because like groups move out of phase. A band's coupling is the kinetic energy that the held neighbours would have as free masses, as a share of its own. It's stated from 4%, where the band is less sure, and the band is left out from 8%, or from 30% for a ligand's own motion. Some that are given still lie among the slab's own phonons, and would mix with them.", "assignments": "Our code makes the assignments, by each bond's share of the potential energy and the bends' kinetic energies. Shares are rough for bends, and for bonds in a ring or a bridge, so a name with a share under half is unsure too. “On” lists a group's bonded neighbours, and a dash says nothing of a bond's order. Symmetric and antisymmetric compare a bridge's bonds to like atoms, and otherwise the like bonds of the atom that is named first. A skeletal bend changes the directions of the named atom's bonds to heavy atoms. Its share is scaled down above 1100 cm⁻¹, where such motion is mostly recoil. A group is called hydrogen-bonded if its H points towards a C, N, O or F within 2.2 Å, and weakly so within 2.6 Å. Those limits are 2.3 and 2.9 Å for a heavier chalcogen or halogen, and 1.8 and 2.05 Å for a hydride. A force constant is the Cartesian one between the bond's two atoms, along the bond, and not a valence one.", "intensities": "An intensity is the usual double-harmonic one, per mole of cells, for only the named directions of the field. The normal one is from the slope of the whole cell's dipole, so it includes the slab's screening, and is that for a field in the vacuum. That slope is found from the forces in fields of ±0.1 V/Å in PBEsol, and otherwise from the displacements. The in-plane one sums both directions, from PBEsol's Born charges by perturbation theory, with no dipole correction. These are rough on so few k-points, and what their sum misses zero by is taken off the slab's own heavy atoms.", "anharmonicity": "“With anharmonicity” is an estimate for stretches of H, which takes each bond as a Morse oscillator whose exponent is from DFT's forces at ±0.06 Å, with one exponent for all of a carbon's H. It's rough for hydrogen-bonded groups."}, "known_errors": ["Against 27 measured bands of groups on oxides and nitrides, mostly as powders or films, r²SCAN+rVV10's wavenumbers (with anharmonicity for stretches of H, and otherwise harmonic) are a median 1.5% off, or 27 cm⁻¹, with 11 too high. 25 are within 6%, and the worst is 9% off. Of 24 differences of 20 cm⁻¹ or more between like bands, 19 have the right sign, and their median error is 60%. 2 more measured bands couldn't be matched with a calculated one. 1 hadn't finished, and couldn't turn the verdict. That missed our marks, which were a median of 2.5%, nine in ten within 6%, four signs in five, and differences to 50%.", "Intensities weren't checked on surfaces. In 21 measured bands of 8 small gases, r²SCAN+rVV10's are a median 18% off, and lie between 0.7 and 1.6 times the measured ones, which are themselves unsure by 10 to 20%.", "The former's intensities of over 10 km/mol changed by a median of under 1% (at most 87%).", "The former's intensities of over 10 km/mol changed by a median 3% (at most 25%).", "Wavenumbers are unscaled, and are for this one structure at rest, with its periodic images moving in phase. Overtones, Fermi resonances, line widths, temperature, other conformers and sites, and coupling to groups that are held are all left out."], "before_the_step": {"moving_atoms": "Ga₂MoH₃O₆Cl", "modes_given": "14 of 39", "bands": [{"assignment": "O–H stretch of OH on Ga and Mo", "at": "O97", "modes": 1, "harmonic_per_cm": {"r²SCAN+rVV10": 3806, "rev-vdW-DF2": 3673, "PBEsol": 3706}, "with_anharmonicity_per_cm": 3620, "harmonic_with_D_per_cm": 2771, "bond_Å": {"r²SCAN+rVV10": 0.962, "rev-vdW-DF2": 0.973, "PBEsol": 0.972}, "force_constant_eV_per_Å2": 49.9}, {"assignment": "O–H stretch of weakly hydrogen-bonded OH on two Zn", "at": "O61", "modes": 1, "harmonic_per_cm": {"r²SCAN+rVV10": 3728, "rev-vdW-DF2": 3599, "PBEsol": 3615}, "with_anharmonicity_per_cm": 3530, "harmonic_with_D_per_cm": 2715, "bond_Å": {"r²SCAN+rVV10": 0.965, "rev-vdW-DF2": 0.976, "PBEsol": 0.977}, "force_constant_eV_per_Å2": 48.0, "hydrogen_bond": "2.57 Å from H to Cl"}, {"assignment": "O–H stretch of hydrogen-bonded OH on Ga and In", "at": "O76", "modes": 1, "harmonic_per_cm": {"r²SCAN+rVV10": 3372, "rev-vdW-DF2": 3228, "PBEsol": 3109}, "with_anharmonicity_per_cm": 3115, "harmonic_with_D_per_cm": 2459, "bond_Å": {"r²SCAN+rVV10": 0.983, "rev-vdW-DF2": 0.995, "PBEsol": 1.003}, "force_constant_eV_per_Å2": 39.7, "hydrogen_bond": "1.75 Å from H to O"}, {"assignment": "bend of OH on Ga and In", "at": "O76", "modes": 1, "harmonic_per_cm": {"r²SCAN+rVV10": 1107, "rev-vdW-DF2": 1097, "PBEsol": 1123}, "harmonic_with_D_per_cm": 815, "normal_intensity_km_per_mol": {"r²SCAN+rVV10": 0.4, "rev-vdW-DF2": 0.4, "PBEsol": 0.2}}, {"assignment": "symmetric Mo–O stretch of O on Mo", "at": "O107", "modes": 1, "harmonic_per_cm": {"r²SCAN+rVV10": 986, "rev-vdW-DF2": 954, "PBEsol": 968}, "harmonic_with_D_per_cm": 986, "bond_Å": {"r²SCAN+rVV10": 1.7, "rev-vdW-DF2": 1.712, "PBEsol": 1.704}, "force_constant_eV_per_Å2": 45.0}, {"assignment": "antisymmetric Mo–O stretch of O on Mo", "at": "O106", "modes": 1, "harmonic_per_cm": {"r²SCAN+rVV10": 936, "rev-vdW-DF2": 909, "PBEsol": 915}, "harmonic_with_D_per_cm": 933, "bond_Å": {"r²SCAN+rVV10": 1.708, "rev-vdW-DF2": 1.72, "PBEsol": 1.715}, "force_constant_eV_per_Å2": 43.3}, {"assignment": "bend of OH on Ga and Mo", "at": "O97", "modes": 1, "harmonic_per_cm": {"r²SCAN+rVV10": 903, "rev-vdW-DF2": 878, "PBEsol": 865}, "harmonic_with_D_per_cm": 693}, {"assignment": "Mo–O stretch of O on Ga and Mo", "at": "O66", "share_percent": 45, "mixed_with": "Ga–O stretch of O on Ga and Mo (22%); bend of OH on two Zn (17%)", "modes": 1, "harmonic_per_cm": {"r²SCAN+rVV10": 841, "rev-vdW-DF2": 809, "PBEsol": 824}, "harmonic_with_D_per_cm": 838, "bond_Å": {"r²SCAN+rVV10": 1.829, "rev-vdW-DF2": 1.838, "PBEsol": 1.826}, "force_constant_eV_per_Å2": 25.3}, {"assignment": "bend of OH on two Zn", "at": "O61", "share_percent": 63, "mixed_with": "Mo–O stretch of O on Ga and Mo (19%)", "modes": 1, "harmonic_per_cm": {"r²SCAN+rVV10": 819, "rev-vdW-DF2": 788, "PBEsol": 778}, "harmonic_with_D_per_cm": 616, "normal_intensity_km_per_mol": {"r²SCAN+rVV10": 0.0, "rev-vdW-DF2": 0.0, "PBEsol": 0.7}}, {"assignment": "bend of OH on Ga and In", "at": "O76", "modes": 1, "harmonic_per_cm": {"r²SCAN+rVV10": 681, "rev-vdW-DF2": 667, "PBEsol": 720}, "harmonic_with_D_per_cm": 488, "normal_intensity_km_per_mol": {"r²SCAN+rVV10": 3.4, "rev-vdW-DF2": 1.9, "PBEsol": 2.9}}, {"assignment": "Ga–O stretch of OH on Ga and Mo", "at": "O97", "modes": 1, "harmonic_per_cm": {"r²SCAN+rVV10": 587, "rev-vdW-DF2": 562, "PBEsol": 568}, "harmonic_with_D_per_cm": 558, "bond_Å": {"r²SCAN+rVV10": 1.856, "rev-vdW-DF2": 1.868, "PBEsol": 1.856}, "force_constant_eV_per_Å2": 13.0}, {"assignment": "Ga–O stretch of O on Ga and Mo", "at": "O66", "share_percent": 65, "mixed_with": "Mo–O stretch of O on Ga and Mo (27%)", "coupling_percent": 5, "modes": 1, "harmonic_per_cm": {"r²SCAN+rVV10": 484, "rev-vdW-DF2": 463, "PBEsol": 464}, "harmonic_with_D_per_cm": 479, "bond_Å": {"r²SCAN+rVV10": 1.831, "rev-vdW-DF2": 1.846, "PBEsol": 1.835}, "force_constant_eV_per_Å2": 12.2}, {"assignment": "In–O stretch of OH on Ga and In", "at": "O76", "share_percent": 48, "mixed_with": "skeletal bend at OH on Ga and In (23%); skeletal bend at Mo on Cl and four O (17%)", "coupling_percent": 8, "modes": 1, "harmonic_per_cm": {"r²SCAN+rVV10": 407, "rev-vdW-DF2": 396, "PBEsol": 404}, "harmonic_with_D_per_cm": 402, "bond_Å": {"r²SCAN+rVV10": 2.171, "rev-vdW-DF2": 2.193, "PBEsol": 2.173}, "force_constant_eV_per_Å2": 5.3}, {"assignment": "Mo–Cl stretch of Cl on Mo", "at": "Cl108", "share_percent": 39, "mixed_with": "In–O stretch of OH on Ga and In (31%)", "coupling_percent": 5, "modes": 1, "harmonic_per_cm": {"r²SCAN+rVV10": 398, "rev-vdW-DF2": 385, "PBEsol": 397}, "harmonic_with_D_per_cm": 391, "in_plane_intensity_km_per_mol": {"PBEsol": 13}, "bond_Å": {"r²SCAN+rVV10": 2.338, "rev-vdW-DF2": 2.332, "PBEsol": 2.316}, "force_constant_eV_per_Å2": 10.7}], "strongest_left_out_for_their_coupling": ["bend of OH on Ga and Mo", "Ga–O stretch of OH on Ga and In", "Zn–O stretch of OH on two Zn", "bend of OH on two Zn", "skeletal bend at Mo on Cl and four O"], "positions_Å": "O61 2.80 8.72 14.50; O66 7.09 6.24 16.34; O76 3.66 3.17 15.07; Ga81 8.52 6.44 15.22; Ga83 7.02 9.19 14.28; O97 5.99 8.78 15.77; H98 3.18 8.72 15.39; H101 6.06 9.36 16.53; H104 3.89 3.84 15.75; Mo105 5.29 6.54 16.21; O106 4.65 5.06 16.76; O107 4.79 6.61 14.59; Cl108 4.01 7.86 17.67"}, "after_the_step": {"moving_atoms": "Ga₂MoH₂O₆", "modes_given": "11 of 33", "bands": [{"assignment": "O–H stretch of weakly hydrogen-bonded OH on two Zn", "at": "O61", "modes": 1, "harmonic_per_cm": {"r²SCAN+rVV10": 3777, "rev-vdW-DF2": 3628, "PBEsol": 3645}, "with_anharmonicity_per_cm": 3587, "harmonic_with_D_per_cm": 2750, "bond_Å": {"r²SCAN+rVV10": 0.963, "rev-vdW-DF2": 0.975, "PBEsol": 0.975}, "force_constant_eV_per_Å2": 49.2, "hydrogen_bond": "2.50 Å from H to O"}, {"assignment": "O–H stretch of hydrogen-bonded OH on Ga and In", "at": "O76", "modes": 1, "harmonic_per_cm": {"r²SCAN+rVV10": 3470, "rev-vdW-DF2": 3294, "PBEsol": 3141}, "with_anharmonicity_per_cm": 3246, "harmonic_with_D_per_cm": 2527, "bond_Å": {"r²SCAN+rVV10": 0.981, "rev-vdW-DF2": 0.994, "PBEsol": 1.004}, "force_constant_eV_per_Å2": 41.6, "hydrogen_bond": "1.92 Å from H to O"}, {"assignment": "bend of OH on Ga and In", "at": "O76", "modes": 1, "harmonic_per_cm": {"r²SCAN+rVV10": 1059, "rev-vdW-DF2": 1048, "PBEsol": 1083}, "harmonic_with_D_per_cm": 774}, {"assignment": "Mo–O stretch of O on Mo", "at": "O106", "modes": 1, "harmonic_per_cm": {"r²SCAN+rVV10": 1003, "rev-vdW-DF2": 975, "PBEsol": 992}, "harmonic_with_D_per_cm": 1003, "bond_Å": {"r²SCAN+rVV10": 1.693, "rev-vdW-DF2": 1.704, "PBEsol": 1.695}, "force_constant_eV_per_Å2": 49.1}, {"assignment": "Mo–O stretch of O on Mo", "at": "O107", "modes": 1, "harmonic_per_cm": {"r²SCAN+rVV10": 921, "rev-vdW-DF2": 895, "PBEsol": 908}, "harmonic_with_D_per_cm": 927, "bond_Å": {"r²SCAN+rVV10": 1.731, "rev-vdW-DF2": 1.742, "PBEsol": 1.735}, "force_constant_eV_per_Å2": 40.7}, {"assignment": "symmetric Mo–O stretch of O on Ga and Mo", "at": "O66", "share_percent": 57, "mixed_with": "Ga–O stretch of O on Ga and Mo (24%)", "modes": 1, "harmonic_per_cm": {"r²SCAN+rVV10": 828, "rev-vdW-DF2": 798, "PBEsol": 816}, "harmonic_with_D_per_cm": 835, "bond_Å": {"r²SCAN+rVV10": 1.846, "rev-vdW-DF2": 1.856, "PBEsol": 1.843}, "force_constant_eV_per_Å2": 24.9}, {"assignment": "bend of OH on two Zn", "at": "O61", "modes": 1, "harmonic_per_cm": {"r²SCAN+rVV10": 782, "rev-vdW-DF2": 764, "PBEsol": 763}, "harmonic_with_D_per_cm": 587}, {"assignment": "antisymmetric Mo–O stretch of O on Ga and Mo", "at": "O66 O97", "share_percent": 73, "mixed_with": "Ga–O stretch of O on Ga and Mo (16%)", "modes": 1, "harmonic_per_cm": {"r²SCAN+rVV10": 761, "rev-vdW-DF2": 729, "PBEsol": 744}, "harmonic_with_D_per_cm": 760, "bond_Å": {"r²SCAN+rVV10": 1.848, "rev-vdW-DF2": 1.859, "PBEsol": 1.848}, "force_constant_eV_per_Å2": 24.6}, {"assignment": "bend of OH on Ga and In", "at": "O76", "modes": 1, "harmonic_per_cm": {"r²SCAN+rVV10": 737, "rev-vdW-DF2": 741, "PBEsol": 792}, "harmonic_with_D_per_cm": 543}, {"assignment": "Ga–O stretch of O on Ga and Mo", "at": "O66", "share_percent": 70, "mixed_with": "Mo–O stretch of O on Ga and Mo (21%)", "modes": 1, "harmonic_per_cm": {"r²SCAN+rVV10": 532, "rev-vdW-DF2": 508, "PBEsol": 510}, "harmonic_with_D_per_cm": 531, "bond_Å": {"r²SCAN+rVV10": 1.824, "rev-vdW-DF2": 1.836, "PBEsol": 1.825}, "force_constant_eV_per_Å2": 13.6}, {"assignment": "Ga–O stretch of O on Ga and Mo", "at": "O97", "share_percent": 74, "mixed_with": "symmetric Mo–O stretch of O on Ga and Mo (20%)", "modes": 1, "harmonic_per_cm": {"r²SCAN+rVV10": 493, "rev-vdW-DF2": 469, "PBEsol": 464}, "harmonic_with_D_per_cm": 498, "bond_Å": {"r²SCAN+rVV10": 1.869, "rev-vdW-DF2": 1.884, "PBEsol": 1.876}, "force_constant_eV_per_Å2": 10.0}], "strongest_left_out_for_their_coupling": ["Ga–O stretch of OH on Ga and In", "Zn–O stretch of OH on two Zn", "In–O stretch of OH on Ga and In", "skeletal bend at Mo on four O", "bend of OH on two Zn"], "positions_Å": "O61 2.87 8.73 14.49; O66 7.19 6.12 16.48; O76 3.70 3.36 15.06; Ga81 8.57 6.39 15.32; Ga83 6.95 9.13 14.37; O97 5.79 8.67 15.77; H98 3.33 8.79 15.34; H104 3.74 4.28 15.40; Mo105 5.55 6.95 16.40; O106 4.84 7.02 17.94; O107 4.50 6.04 15.37"}, "difference_spectrum": {"about": "r²SCAN+rVV10's harmonic spectrum of the moving groups alone, after the step less before, for a field along the normal, with Gaussian lines 20 cm⁻¹ wide at half height. These are its largest peaks above 1150 cm⁻¹ that come from the bands given, each as the km/mol of one line of the same height. A band that only shifts makes a loss beside a gain, though one of the two can be too low or too weak to be listed. Gases aren't included. Nor are any groups that were held, whose intensities can change by as much or more, as an adsorbate screens or turns them.", "peaks": [{"per_cm": 3806, "mostly": "O–H stretch of OH on Ga and Mo"}, {"per_cm": 3777, "mostly": "O–H stretch of weakly hydrogen-bonded OH on two Zn"}, {"per_cm": 3728, "mostly": "O–H stretch of weakly hydrogen-bonded OH on two Zn"}, {"per_cm": 3470, "mostly": "O–H stretch of hydrogen-bonded OH on Ga and In"}, {"per_cm": 3372, "mostly": "O–H stretch of hydrogen-bonded OH on Ga and In"}], "held_groups": "By PBEsol's forces in fields of ±0.1 V/Å, and with each bond as a local mode, the held bonds' stretches' summed normal intensity goes from 59 to 53 km/mol for 4 O–H."}, "run_times": ["r²SCAN+rVV10 relaxation in VASP, after a rough warm-up in PBEsol, 2 runs (106 to 108 atoms): 2,512 to 7,357 s each on 32 vCPUs (AMD EPYC).", "r²SCAN+rVV10 force constants and dipole derivatives by finite differences in VASP, after a rough warm-up in PBEsol, 11 runs (106 to 108 atoms): 2,029 to 13,500 s each on 32 vCPUs (AMD EPYC, Intel Xeon).", "rev-vdW-DF2 relaxation in VASP, after a rough warm-up in PBEsol, 2 runs (106 to 108 atoms): 6,764 to 8,998 s each on 16 vCPUs (AMD EPYC).", "rev-vdW-DF2 force constants and dipole derivatives by finite differences in VASP, after a rough warm-up in PBEsol, 10 runs (106 to 108 atoms): 2,023 to 11,627 s each on 16 vCPUs (AMD EPYC, Intel Xeon).", "PBEsol relaxation in VASP, after a rough warm-up in PBEsol, 2 runs (106 to 108 atoms): 2,419 to 4,262 s each on 16 vCPUs (AMD EPYC).", "PBEsol force constants and dipole derivatives by finite differences in VASP, after a rough warm-up in PBEsol, 10 runs (106 to 108 atoms): 890 to 7,566 s each on 16 vCPUs (AMD EPYC, Intel Xeon).", "PBEsol Born charges by perturbation theory in VASP, after a rough warm-up in PBEsol, 2 runs (106 to 108 atoms): 4,734 to 9,239 s each on 16 vCPUs (AMD EPYC).", "PBEsol forces in two fields along the normal in VASP, after a rough warm-up in PBEsol, 2 runs (106 to 108 atoms): 722 to 741 s each on 16 vCPUs (AMD EPYC)."]}